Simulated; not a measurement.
{"material": "amorphous Si₂Ta₂O₉ on GaN", "family": "amorphous insulators on GaN and silicon carbide", "design": {"channel": "GaN", "host": "Si", "guest": "Ta", "share": 0.5, "nitrogen": 0}, "what": "one periodic stack of amorphous Si₂Ta₂O₉ and GaN(0001), with two interfaces", "formula": "Ga120Ta18H18N120O90Si18", "method": "Quenched from the melt with the learned potential PET-MAD, and partly relaxed in r²SCAN with the channel's inner planes held. The barriers use this stack's line-up, HSE06 edges for the channel, and dielectric-dependent PBE0 edges for the vibrating glass. The channel is two mirrored halves, whose backs are capped with hydrogen and face each other across a gap.", "check_against_measurements": {"summary": "Barriers for holes were compared with 18 photoemission values from three groups, mostly of simple oxides on GaN. A change of insulator within one group's values was 0.63 eV off, against 1.03 eV for predicting no change, but among the metal oxides alone it was hardly better than predicting no change. Barriers for electrons failed the same check (1.6 eV off, no better than no change), and oxynitrides, the interface's own dipole and the other properties are unchecked.", "properties": {"barrier for holes": {"bar": "missed, with an error in a change of 0.63 eV, where 0.5 was allowed and predicting no change gives 1.03", "least_change_taken_as_resolved": "0.65 eV"}}, "failed": {"barrier for electrons": "an error in a change of 1.63 eV, against a bar of 0.50 and 1.60 for predicting no change"}}, "known_limit": "Against 12 measured cases on GaN and SiC, ten of this method's conduction edges were within about 0.8 eV, as often high as low. MgO's was about 3 eV too low, and that of an oxide of Al and Ti 1.5 eV too high. So a change in the barrier for electrons between insulators was no better than predicting none.", "caveats": ["By our own rule, a cell is partly crystallised if its cations' strongest Bragg peak is over half a perfect crystal's. Glassy ones have 0.15 to 0.4 of it, and some lie between.", "The hybrid's gaps of these glasses can miss those of real films by about 2 eV either way. Silica's is 9.9 eV against a measured 8.9 (Afanas'ev and Stesmans, 2000), and MgO's barriers on GaN are 2.3 eV for holes and 0.1 for electrons, against a measured 1.2 and 2.8 (Supardan and colleagues, 2019)."], "against_photoemission": "This very pair wasn't compared. In the check's SiO₂ on GaN, the barrier for holes is within 0.1 eV of the median of 2 series of measurements (whose values span 1.2 eV). In the check's Ta₂O₅ on GaN, the insulator's conduction edge over the channel's valence edge is 0.78 eV above one group's measured value, and the barrier for holes is 0.44 eV above one group's measured value. This design may miss by another amount.", "quench_ps": 13.8, "partly_crystallised": false, "strongest_bragg_peak_of_the_cations": 0.232, "barriers_ev": {"electrons": 1.842, "holes": 1.76}, "r2scan_gap_at_one_k_point_ev": 2.374, "largest_force_left_ev_angstrom": 0.025, "structure_from_learned_potential": {"lattice_angstrom": [[9.567, 5.524, 0.0], [-9.567, 5.524, 0.0], [0.0, 0.0, 49.526]], "sites_fractional": [["Ga", 0.0001, 0.5003, 0.5651], ["Ga", 0.1619, 0.8322, 0.5648], ["Ga", 0.997, 0.0019, 0.5657], ["Ga", 0.1688, 0.3315, 0.5684], ["Ga", 0.3353, 0.6646, 0.5663], ["Ga", 0.3351, 0.1667, 0.5665], ["Ga", 0.4992, 0.4985, 0.5649], ["Ga", 0.666, 0.8317, 0.5641], ["Ga", 0.4932, 0.9919, 0.5671], ["Ga", 0.6619, 0.3334, 0.5686], ["Ga", 0.8325, 0.6643, 0.5685], ["Ga", 0.8326, 0.1625, 0.5603], ["N", 0.1681, 0.6672, 0.5534], ["N", 0.3323, 0.9993, 0.5533], ["N", 0.1682, 0.1662, 0.5542], ["N", 0.3304, 0.4976, 0.5533], ["N", 0.4986, 0.8317, 0.5527], ["N", 0.4983, 0.3296, 0.5526], ["N", 0.6684, 0.6652, 0.5534], ["N", 0.8314, 0.9984, 0.5506], ["N", 0.6631, 0.1633, 0.5556], ["N", 0.8309, 0.4964, 0.5543], ["N", 0.9945, 0.8329, 0.5535], ["N", 0.0006, 0.3314, 0.554], ["Ga", 0.1678, 0.6673, 0.514], ["Ga", 0.3333, 0.0004, 0.5141], ["Ga", 0.1674, 0.167, 0.5146], ["Ga", 0.333, 0.4997, 0.5142], ["Ga", 0.4996, 0.8332, 0.5138], ["Ga", 0.4996, 0.3325, 0.5139], ["Ga", 0.6675, 0.6661, 0.5141], ["Ga", 0.8333, 0.9988, 0.5122], ["Ga", 0.6643, 0.1665, 0.5143], ["Ga", 0.8323, 0.4997, 0.5147], ["Ga", 0.9984, 0.8328, 0.5142], ["Ga", 0.0021, 0.3344, 0.5137], ["N", 0.0, 0.5, 0.5012], ["N", 0.1667, 0.8333, 0.5012], ["N", 0.0, 0.0, 0.5012], ["N", 0.1667, 0.3333, 0.5012], ["N", 0.3333, 0.6667, 0.5012], ["N", 0.3333, 0.1667, 0.5012], ["N", 0.5, 0.5, 0.5012], ["N", 0.6667, 0.8333, 0.5012], ["N", 0.5, 0.0, 0.5012], ["N", 0.6667, 0.3333, 0.5012], ["N", 0.8333, 0.6667, 0.5012], ["N", 0.8333, 0.1667, 0.5012], ["Ga", 0.0, 0.5, 0.4616], ["Ga", 0.1667, 0.8333, 0.4616], ["Ga", 0.0, 0.0, 0.4616], ["Ga", 0.1667, 0.3333, 0.4616], ["Ga", 0.3333, 0.6667, 0.4616], ["Ga", 0.3333, 0.1667, 0.4616], ["Ga", 0.5, 0.5, 0.4616], ["Ga", 0.6667, 0.8333, 0.4616], ["Ga", 0.5, 0.0, 0.4616], ["Ga", 0.6667, 0.3333, 0.4616], ["Ga", 0.8333, 0.6667, 0.4616], ["Ga", 0.8333, 0.1667, 0.4616], ["N", 0.1667, 0.6667, 0.4487], ["N", 0.3333, 1.0, 0.4487], ["N", 0.1667, 0.1667, 0.4487], ["N", 0.3333, 0.5, 0.4487], ["N", 0.5, 0.8333, 0.4487], ["N", 0.5, 0.3333, 0.4487], ["N", 0.6667, 0.6667, 0.4487], ["N", 0.8333, 1.0, 0.4487], ["N", 0.6667, 0.1667, 0.4487], ["N", 0.8333, 0.5, 0.4487], ["N", 0.0, 0.8333, 0.4487], ["N", 1.0, 0.3333, 0.4487], ["Ga", 0.1667, 0.6667, 0.4092], ["Ga", 0.3333, 1.0, 0.4092], ["Ga", 0.1667, 0.1667, 0.4092], ["Ga", 0.3333, 0.5, 0.4092], ["Ga", 0.5, 0.8333, 0.4092], ["Ga", 0.5, 0.3333, 0.4092], ["Ga", 0.6667, 0.6667, 0.4092], ["Ga", 0.8333, 1.0, 0.4092], ["Ga", 0.6667, 0.1667, 0.4092], ["Ga", 0.8333, 0.5, 0.4092], ["Ga", 0.0, 0.8333, 0.4092], ["Ga", 1.0, 0.3333, 0.4092], ["N", 0.0, 0.5, 0.3963], ["N", 0.1667, 0.8333, 0.3963], ["N", 0.0, 0.0, 0.3963], ["N", 0.1667, 0.3333, 0.3963], ["N", 0.3333, 0.6667, 0.3963], ["N", 0.3333, 0.1667, 0.3963], ["N", 0.5, 0.5, 0.3963], ["N", 0.6667, 0.8333, 0.3963], ["N", 0.5, 0.0, 0.3963], ["N", 0.6667, 0.3333, 0.3963], ["N", 0.8333, 0.6667, 0.3963], ["N", 0.8333, 0.1667, 0.3963], ["Ga", 0.0, 0.5, 0.3568], ["Ga", 0.1667, 0.8333, 0.3568], ["Ga", 0.0, 0.0, 0.3568], ["Ga", 0.1667, 0.3333, 0.3568], ["Ga", 0.3333, 0.6667, 0.3568], ["Ga", 0.3333, 0.1667, 0.3568], ["Ga", 0.5, 0.5, 0.3568], ["Ga", 0.6667, 0.8333, 0.3568], ["Ga", 0.5, 0.0, 0.3568], ["Ga", 0.6667, 0.3333, 0.3568], ["Ga", 0.8333, 0.6667, 0.3568], ["Ga", 0.8333, 0.1667, 0.3568], ["N", 0.1667, 0.6667, 0.3438], ["N", 0.3333, 1.0, 0.3438], ["N", 0.1667, 0.1667, 0.3438], ["N", 0.3333, 0.5, 0.3438], ["N", 0.5, 0.8333, 0.3438], ["N", 0.5, 0.3333, 0.3438], ["N", 0.6667, 0.6667, 0.3438], ["N", 0.8333, 1.0, 0.3438], ["N", 0.6667, 0.1667, 0.3438], ["N", 0.8333, 0.5, 0.3438], ["N", 0.0, 0.8333, 0.3438], ["N", 1.0, 0.3333, 0.3438], ["H", 0.3333, 1.0, 0.3232], ["H", 0.1667, 0.1667, 0.3232], ["H", 0.3333, 0.5, 0.3232], ["H", 0.5, 0.8333, 0.3232], ["H", 0.6667, 0.6667, 0.3232], ["H", 0.6667, 0.1667, 0.3232], ["H", 0.8333, 0.5, 0.3232], ["H", 0.0, 0.8333, 0.3232], ["H", 1.0, 0.3333, 0.3232], ["Ga", 0.9996, 0.4952, 0.0008], ["Ga", 0.1666, 0.8288, 0.0028], ["Ga", 0.0008, 0.9946, 0.9996], ["Ga", 0.1664, 0.3299, 0.001], ["Ga", 0.3406, 0.6613, 0.0032], ["Ga", 0.3329, 0.1609, 0.9988], ["Ga", 0.4963, 0.5023, 0.9971], ["Ga", 0.6631, 0.8303, 0.9993], ["Ga", 0.5094, 0.007, 0.0028], ["Ga", 0.6708, 0.3327, 0.0001], ["Ga", 0.8349, 0.663, 0.9996], ["Ga", 0.8391, 0.1661, 0.9991], ["N", 0.1704, 0.6621, 0.0126], ["N", 0.3346, 0.9958, 0.0139], ["N", 0.1655, 0.1606, 0.0122], ["N", 0.3308, 0.4886, 0.0152], ["N", 0.5045, 0.8383, 0.0142], ["N", 0.4993, 0.33, 0.0116], ["N", 0.6684, 0.6658, 0.0114], ["N", 0.8331, 0.9951, 0.0118], ["N", 0.6777, 0.1714, 0.0138], ["N", 0.8364, 0.5008, 0.0135], ["N", 0.9998, 0.8298, 0.0138], ["N", 0.0001, 0.3299, 0.014], ["Ga", 0.167, 0.6655, 0.0526], ["Ga", 0.3337, 0.0003, 0.0528], ["Ga", 0.1669, 0.1659, 0.0519], ["Ga", 0.3335, 0.4975, 0.0533], ["Ga", 0.5014, 0.8345, 0.0531], ["Ga", 0.4996, 0.333, 0.0512], ["Ga", 0.6664, 0.666, 0.0515], ["Ga", 0.8331, 0.9994, 0.0518], ["Ga", 0.6693, 0.1684, 0.0527], ["Ga", 0.8336, 0.5002, 0.0525], ["Ga", 0.9992, 0.8329, 0.0528], ["Ga", 0.9999, 0.3325, 0.0526], ["N", 0.0, 0.5, 0.0654], ["N", 0.1667, 0.8333, 0.0654], ["N", 0.0, 0.0, 0.0654], ["N", 0.1667, 0.3333, 0.0654], ["N", 0.3333, 0.6667, 0.0654], ["N", 0.3333, 0.1667, 0.0654], ["N", 0.5, 0.5, 0.0654], ["N", 0.6667, 0.8333, 0.0654], ["N", 0.5, 0.0, 0.0654], ["N", 0.6667, 0.3333, 0.0654], ["N", 0.8333, 0.6667, 0.0654], ["N", 0.8333, 0.1667, 0.0654], ["Ga", 0.0, 0.5, 0.1049], ["Ga", 0.1667, 0.8333, 0.1049], ["Ga", 0.0, 0.0, 0.1049], ["Ga", 0.1667, 0.3333, 0.1049], ["Ga", 0.3333, 0.6667, 0.1049], ["Ga", 0.3333, 0.1667, 0.1049], ["Ga", 0.5, 0.5, 0.1049], ["Ga", 0.6667, 0.8333, 0.1049], ["Ga", 0.5, 0.0, 0.1049], ["Ga", 0.6667, 0.3333, 0.1049], ["Ga", 0.8333, 0.6667, 0.1049], ["Ga", 0.8333, 0.1667, 0.1049], ["N", 0.1667, 0.6667, 0.1178], ["N", 0.3333, 1.0, 0.1178], ["N", 0.1667, 0.1667, 0.1178], ["N", 0.3333, 0.5, 0.1178], ["N", 0.5, 0.8333, 0.1178], ["N", 0.5, 0.3333, 0.1178], ["N", 0.6667, 0.6667, 0.1178], ["N", 0.8333, 1.0, 0.1178], ["N", 0.6667, 0.1667, 0.1178], ["N", 0.8333, 0.5, 0.1178], ["N", 0.0, 0.8333, 0.1178], ["N", 1.0, 0.3333, 0.1178], ["Ga", 0.1667, 0.6667, 0.1573], ["Ga", 0.3333, 1.0, 0.1573], ["Ga", 0.1667, 0.1667, 0.1573], ["Ga", 0.3333, 0.5, 0.1573], ["Ga", 0.5, 0.8333, 0.1573], ["Ga", 0.5, 0.3333, 0.1573], ["Ga", 0.6667, 0.6667, 0.1573], ["Ga", 0.8333, 1.0, 0.1573], ["Ga", 0.6667, 0.1667, 0.1573], ["Ga", 0.8333, 0.5, 0.1573], ["Ga", 0.0, 0.8333, 0.1573], ["Ga", 1.0, 0.3333, 0.1573], ["N", 0.0, 0.5, 0.1702], ["N", 0.1667, 0.8333, 0.1702], ["N", 0.0, 0.0, 0.1702], ["N", 0.1667, 0.3333, 0.1702], ["N", 0.3333, 0.6667, 0.1702], ["N", 0.3333, 0.1667, 0.1702], ["N", 0.5, 0.5, 0.1702], ["N", 0.6667, 0.8333, 0.1702], ["N", 0.5, 0.0, 0.1702], ["N", 0.6667, 0.3333, 0.1702], ["N", 0.8333, 0.6667, 0.1702], ["N", 0.8333, 0.1667, 0.1702], ["Ga", 0.0, 0.5, 0.2098], ["Ga", 0.1667, 0.8333, 0.2098], ["Ga", 0.0, 0.0, 0.2098], ["Ga", 0.1667, 0.3333, 0.2098], ["Ga", 0.3333, 0.6667, 0.2098], ["Ga", 0.3333, 0.1667, 0.2098], ["Ga", 0.5, 0.5, 0.2098], ["Ga", 0.6667, 0.8333, 0.2098], ["Ga", 0.5, 0.0, 0.2098], ["Ga", 0.6667, 0.3333, 0.2098], ["Ga", 0.8333, 0.6667, 0.2098], ["Ga", 0.8333, 0.1667, 0.2098], ["N", 0.1667, 0.6667, 0.2227], ["N", 0.3333, 1.0, 0.2227], ["N", 0.1667, 0.1667, 0.2227], ["N", 0.3333, 0.5, 0.2227], ["N", 0.5, 0.8333, 0.2227], ["N", 0.5, 0.3333, 0.2227], ["N", 0.6667, 0.6667, 0.2227], ["N", 0.8333, 1.0, 0.2227], ["N", 0.6667, 0.1667, 0.2227], ["N", 0.8333, 0.5, 0.2227], ["N", 0.0, 0.8333, 0.2227], ["N", 1.0, 0.3333, 0.2227], ["H", 0.3333, 1.0, 0.2433], ["H", 0.1667, 0.1667, 0.2433], ["H", 0.3333, 0.5, 0.2433], ["H", 0.5, 0.8333, 0.2433], ["H", 0.6667, 0.6667, 0.2433], ["H", 0.6667, 0.1667, 0.2433], ["H", 0.8333, 0.5, 0.2433], ["H", 0.0, 0.8333, 0.2433], ["H", 1.0, 0.3333, 0.2433], ["O", 0.1436, 0.6426, 0.7975], ["O", 0.3634, 0.6746, 0.6033], ["O", 0.3951, 0.008, 0.6534], ["O", 0.1164, 0.855, 0.8625], ["O", 0.3835, 0.984, 0.9131], ["Ta", 0.5232, 0.3736, 0.6281], ["O", 0.8262, 0.7073, 0.8679], ["Si", 0.7853, 0.1873, 0.8941], ["O", 0.8414, 0.7336, 0.6806], ["O", 0.7428, 0.044, 0.9111], ["Si", 0.833, 0.8623, 0.6942], ["O", 0.5345, 0.5543, 0.8518], ["O", 0.9995, 0.4713, 0.9642], ["O", 0.8052, 0.8385, 0.7262], ["Si", 0.3231, 0.1258, 0.7124], ["Si", 0.1064, 0.8623, 0.7456], ["Ta", 0.9767, 0.8545, 0.8854], ["O", 0.9763, 0.9477, 0.9615], ["O", 0.4521, 0.1081, 0.7019], ["Si", 0.3617, 0.6689, 0.8497], ["O", 0.4214, 0.8186, 0.7874], ["O", 0.8276, 0.2777, 0.798], ["O", 0.2626, 0.1205, 0.8943], ["O", 0.9825, 0.003, 0.6891], ["O", 0.0016, 0.9006, 0.7623], ["O", 0.6301, 0.3237, 0.6046], ["Si", 0.3286, 0.5381, 0.9081], ["O", 0.4411, 0.9487, 0.6038], ["Ta", 0.6243, 0.4157, 0.9392], ["O", 0.1666, 0.4632, 0.6483], ["Ta", 0.6602, 0.5182, 0.868], ["O", 0.1806, 0.5068, 0.9209], ["O", 0.0909, 0.2018, 0.6528], ["O", 0.296, 0.5438, 0.8277], ["Si", 0.868, 0.58, 0.745], ["O", 0.2658, 0.7683, 0.6375], ["O", 0.1977, 0.9809, 0.724], ["O", 0.3418, 0.151, 0.6054], ["O", 0.7116, 0.8907, 0.6827], ["O", 0.5019, 0.4773, 0.6005], ["O", 0.14, 0.9923, 0.6484], ["O", 0.0217, 0.3925, 0.8295], ["O", 0.7913, 0.6517, 0.7625], ["O", 0.6591, 0.5366, 0.6463], ["O", 0.5592, 0.6367, 0.8001], ["O", 0.8412, 0.1788, 0.864], ["Ta", 0.4564, 0.1497, 0.8884], ["Ta", 0.0352, 0.3608, 0.942], ["Si", 0.6687, 0.9687, 0.6606], ["O", 0.3763, 0.8014, 0.9529], ["O", 0.8522, 0.8496, 0.636], ["O", 0.3516, 0.359, 0.643], ["Ta", 0.1829, 0.3487, 0.8224], ["O", 0.1481, 0.8468, 0.6015], ["Si", 0.8303, 0.8158, 0.7573], ["O", 0.2542, 0.1696, 0.6883], ["O", 0.6935, 0.4726, 0.8321], ["O", 0.2618, 0.9009, 0.8148], ["O", 0.0107, 0.1585, 0.8174], ["O", 0.5313, 0.4733, 0.9616], ["O", 0.8957, 0.3147, 0.9124], ["O", 0.3896, 0.0255, 0.8584], ["Si", 0.4876, 0.7476, 0.9505], ["Ta", 0.5374, 0.472, 0.8137], ["O", 0.8779, 0.1606, 0.9623], ["O", 0.5143, 0.5501, 0.7374], ["Ta", 0.8414, 0.6762, 0.6429], ["O", 0.1734, 0.3, 0.8595], ["O", 0.8485, 0.6555, 0.605], ["O", 0.2215, 0.8503, 0.7637], ["O", 0.5675, 0.3995, 0.7813], ["Si", 0.826, 0.9539, 0.6174], ["O", 0.0443, 0.823, 0.9194], ["Ta", 0.86, 0.18, 0.826], ["O", 0.6585, 0.8632, 0.958], ["Ta", 0.5839, 0.8243, 0.8013], ["O", 0.306, 0.1027, 0.9634], ["O", 0.6399, 0.0858, 0.6737], ["O", 0.3944, 0.2511, 0.7342], ["O", 0.8465, 0.8699, 0.914], ["O", 0.5517, 0.2695, 0.658], ["O", 0.8682, 0.676, 0.9623], ["Si", 0.5178, 0.1259, 0.672], ["O", 0.1698, 0.3377, 0.6045], ["O", 0.1495, 0.8317, 0.9645], ["O", 0.7125, 0.3596, 0.9637], ["O", 0.5292, 0.8457, 0.6454], ["O", 0.4962, 0.2512, 0.9241], ["O", 0.517, 0.3245, 0.8716], ["Ta", 0.1617, 0.2083, 0.8923], ["O", 0.2723, 0.7466, 0.8528], ["Si", 0.2583, 0.8826, 0.8474], ["Ta", 0.1113, 0.5845, 0.6339], ["O", 0.9641, 0.0452, 0.5995], ["O", 0.0046, 0.7107, 0.7311], ["O", 0.031, 0.5126, 0.6017], ["O", 0.7909, 0.0474, 0.638], ["O", 0.3523, 0.6031, 0.8786], ["O", 0.0261, 0.1661, 0.9212], ["O", 0.3462, 0.3328, 0.815], ["O", 0.7025, 0.5197, 0.9068], ["Ta", 0.2705, 0.9842, 0.6253], ["O", 0.6435, 0.1877, 0.8884], ["O", 0.3117, 0.3832, 0.9071], ["O", 0.7058, 0.0055, 0.8152], ["O", 0.5261, 0.0579, 0.9668], ["O", 0.468, 0.6577, 0.9237], ["O", 0.4485, 0.644, 0.976], ["Ta", 0.8424, 0.0009, 0.9361], ["O", 0.5147, 0.781, 0.8376], ["O", 0.9751, 0.6084, 0.6511], ["O", 0.0107, 0.0297, 0.8752], ["O", 0.6848, 0.8665, 0.5998], ["O", 0.7369, 0.8576, 0.7762], ["O", 0.1623, 0.342, 0.9644], ["Si", 0.1144, 0.0918, 0.67], ["Ta", 0.5568, 0.4221, 0.7436], ["Si", 0.2006, 0.3405, 0.636], ["O", 0.1307, 0.386, 0.7838], ["Si", 0.4185, 0.8125, 0.6217], ["O", 0.9234, 0.4957, 0.763], ["Ta", 0.0102, 0.4494, 0.7918], ["Si", 0.0027, 0.8157, 0.951], ["O", 0.735, 0.4679, 0.7271], ["Ta", 0.3551, 0.9725, 0.9494], ["Si", 0.2628, 0.8019, 0.791]]}, "structure_after_r2scan": {"lattice_angstrom": [[9.567, 5.524, 0.0], [-9.567, 5.524, 0.0], [0.0, 0.0, 49.526]], "sites_fractional": [["Ga", 0.9974, 0.499, 0.565], ["Ga", 0.1622, 0.8316, 0.5661], ["Ga", 0.9927, 0.0092, 0.5643], ["Ga", 0.1693, 0.3367, 0.5673], ["Ga", 0.3321, 0.6672, 0.5668], ["Ga", 0.3296, 0.1637, 0.5657], ["Ga", 0.4999, 0.5009, 0.5656], ["Ga", 0.664, 0.8324, 0.5641], ["Ga", 0.4964, 0.9964, 0.5673], ["Ga", 0.6599, 0.3335, 0.57], ["Ga", 0.8317, 0.6673, 0.568], ["Ga", 0.8406, 0.1584, 0.565], ["N", 0.1656, 0.667, 0.5532], ["N", 0.3317, 0.9978, 0.5533], ["N", 0.1658, 0.1691, 0.5535], ["N", 0.3338, 0.5036, 0.5534], ["N", 0.4957, 0.8321, 0.5532], ["N", 0.4958, 0.3299, 0.5535], ["N", 0.6681, 0.6674, 0.5531], ["N", 0.8257, 0.9938, 0.5491], ["N", 0.6693, 0.1663, 0.5571], ["N", 0.8283, 0.4976, 0.5546], ["N", 0.9978, 0.8392, 0.5547], ["N", 0.0, 0.332, 0.5538], ["Ga", 0.1674, 0.6671, 0.514], ["Ga", 0.3332, 0.9996, 0.5142], ["Ga", 0.1671, 0.1676, 0.514], ["Ga", 0.3336, 0.5009, 0.5143], ["Ga", 0.4991, 0.8331, 0.514], ["Ga", 0.4998, 0.3329, 0.5144], ["Ga", 0.6675, 0.667, 0.5141], ["Ga", 0.8323, 0.9991, 0.5117], ["Ga", 0.6669, 0.1671, 0.5154], ["Ga", 0.8317, 0.4994, 0.5149], ["Ga", 0.9992, 0.8339, 0.5146], ["Ga", 0.0006, 0.3332, 0.5142], ["N", 0.0, 0.5, 0.5012], ["N", 0.1667, 0.8333, 0.5012], ["N", 0.0, 0.0, 0.5012], ["N", 0.1667, 0.3333, 0.5012], ["N", 0.3333, 0.6667, 0.5012], ["N", 0.3333, 0.1667, 0.5012], ["N", 0.5, 0.5, 0.5012], ["N", 0.6667, 0.8333, 0.5012], ["N", 0.5, 0.0, 0.5012], ["N", 0.6667, 0.3333, 0.5012], ["N", 0.8333, 0.6667, 0.5012], ["N", 0.8333, 0.1667, 0.5012], ["Ga", 0.0, 0.5, 0.4616], ["Ga", 0.1667, 0.8333, 0.4616], ["Ga", 0.0, 0.0, 0.4616], ["Ga", 0.1667, 0.3333, 0.4616], ["Ga", 0.3333, 0.6667, 0.4616], ["Ga", 0.3333, 0.1667, 0.4616], ["Ga", 0.5, 0.5, 0.4616], ["Ga", 0.6667, 0.8333, 0.4616], ["Ga", 0.5, 0.0, 0.4616], ["Ga", 0.6667, 0.3333, 0.4616], ["Ga", 0.8333, 0.6667, 0.4616], ["Ga", 0.8333, 0.1667, 0.4616], ["N", 0.1667, 0.6667, 0.4487], ["N", 0.3333, 1.0, 0.4487], ["N", 0.1667, 0.1667, 0.4487], ["N", 0.3333, 0.5, 0.4487], ["N", 0.5, 0.8333, 0.4487], ["N", 0.5, 0.3333, 0.4487], ["N", 0.6667, 0.6667, 0.4487], ["N", 0.8333, 1.0, 0.4487], ["N", 0.6667, 0.1667, 0.4487], ["N", 0.8333, 0.5, 0.4487], ["N", 0.0, 0.8333, 0.4487], ["N", 1.0, 0.3333, 0.4487], ["Ga", 0.1667, 0.6667, 0.4092], ["Ga", 0.3333, 1.0, 0.4092], ["Ga", 0.1667, 0.1667, 0.4092], ["Ga", 0.3333, 0.5, 0.4092], ["Ga", 0.5, 0.8333, 0.4092], ["Ga", 0.5, 0.3333, 0.4092], ["Ga", 0.6667, 0.6667, 0.4092], ["Ga", 0.8333, 1.0, 0.4092], ["Ga", 0.6667, 0.1667, 0.4092], ["Ga", 0.8333, 0.5, 0.4092], ["Ga", 0.0, 0.8333, 0.4092], ["Ga", 1.0, 0.3333, 0.4092], ["N", 0.0, 0.5, 0.3963], ["N", 0.1667, 0.8333, 0.3963], ["N", 0.0, 0.0, 0.3963], ["N", 0.1667, 0.3333, 0.3963], ["N", 0.3333, 0.6667, 0.3963], ["N", 0.3333, 0.1667, 0.3963], ["N", 0.5, 0.5, 0.3963], ["N", 0.6667, 0.8333, 0.3963], ["N", 0.5, 0.0, 0.3963], ["N", 0.6667, 0.3333, 0.3963], ["N", 0.8333, 0.6667, 0.3963], ["N", 0.8333, 0.1667, 0.3963], ["Ga", 0.0, 0.5, 0.3568], ["Ga", 0.1667, 0.8333, 0.3568], ["Ga", 0.0, 0.0, 0.3568], ["Ga", 0.1667, 0.3333, 0.3568], ["Ga", 0.3333, 0.6667, 0.3568], ["Ga", 0.3333, 0.1667, 0.3568], ["Ga", 0.5, 0.5, 0.3568], ["Ga", 0.6667, 0.8333, 0.3568], ["Ga", 0.5, 0.0, 0.3568], ["Ga", 0.6667, 0.3333, 0.3568], ["Ga", 0.8333, 0.6667, 0.3568], ["Ga", 0.8333, 0.1667, 0.3568], ["N", 0.1667, 0.6667, 0.3438], ["N", 0.3333, 1.0, 0.3438], ["N", 0.1667, 0.1667, 0.3438], ["N", 0.3333, 0.5, 0.3438], ["N", 0.5, 0.8333, 0.3438], ["N", 0.5, 0.3333, 0.3438], ["N", 0.6667, 0.6667, 0.3438], ["N", 0.8333, 1.0, 0.3438], ["N", 0.6667, 0.1667, 0.3438], ["N", 0.8333, 0.5, 0.3438], ["N", 0.0, 0.8333, 0.3438], ["N", 1.0, 0.3333, 0.3438], ["H", 0.3333, 1.0, 0.3232], ["H", 0.1667, 0.1667, 0.3232], ["H", 0.3333, 0.5, 0.3232], ["H", 0.5, 0.8333, 0.3232], ["H", 0.6667, 0.6667, 0.3232], ["H", 0.6667, 0.1667, 0.3232], ["H", 0.8333, 0.5, 0.3232], ["H", 0.0, 0.8333, 0.3232], ["H", 1.0, 0.3333, 0.3232], ["Ga", 0.9997, 0.4982, 0.0012], ["Ga", 0.1659, 0.8316, 0.0026], ["Ga", 0.9998, 0.9974, 0.9995], ["Ga", 0.1675, 0.3339, 0.0009], ["Ga", 0.3413, 0.6653, 0.003], ["Ga", 0.3324, 0.1647, 0.9989], ["Ga", 0.4984, 0.5062, 0.9976], ["Ga", 0.6625, 0.8339, 0.9991], ["Ga", 0.5088, 0.0108, 0.0026], ["Ga", 0.6707, 0.3356, 0.9991], ["Ga", 0.8345, 0.666, 0.9993], ["Ga", 0.84, 0.1702, 0.9991], ["N", 0.171, 0.6657, 0.0125], ["N", 0.3337, 0.9987, 0.0138], ["N", 0.1649, 0.1637, 0.0121], ["N", 0.3326, 0.4932, 0.015], ["N", 0.5047, 0.8424, 0.0142], ["N", 0.5003, 0.3333, 0.0114], ["N", 0.6693, 0.6703, 0.0116], ["N", 0.8332, 0.9987, 0.0117], ["N", 0.6781, 0.1752, 0.0134], ["N", 0.8358, 0.5034, 0.0132], ["N", 0.9994, 0.8325, 0.0135], ["N", 0.0012, 0.3333, 0.014], ["Ga", 0.1671, 0.6661, 0.0526], ["Ga", 0.3335, 0.0004, 0.0528], ["Ga", 0.1667, 0.1663, 0.0519], ["Ga", 0.3336, 0.4979, 0.0532], ["Ga", 0.5015, 0.8352, 0.0531], ["Ga", 0.4999, 0.3335, 0.0512], ["Ga", 0.6667, 0.6669, 0.0516], ["Ga", 0.8331, 0.9999, 0.0517], ["Ga", 0.6694, 0.1691, 0.0525], ["Ga", 0.8331, 0.5004, 0.0523], ["Ga", 0.9989, 0.8331, 0.0527], ["Ga", 0.0, 0.3329, 0.0527], ["N", 0.0, 0.5, 0.0654], ["N", 0.1667, 0.8333, 0.0654], ["N", 0.0, 0.0, 0.0654], ["N", 0.1667, 0.3333, 0.0654], ["N", 0.3333, 0.6667, 0.0654], ["N", 0.3333, 0.1667, 0.0654], ["N", 0.5, 0.5, 0.0654], ["N", 0.6667, 0.8333, 0.0654], ["N", 0.5, 0.0, 0.0654], ["N", 0.6667, 0.3333, 0.0654], ["N", 0.8333, 0.6667, 0.0654], ["N", 0.8333, 0.1667, 0.0654], ["Ga", 0.0, 0.5, 0.1049], ["Ga", 0.1667, 0.8333, 0.1049], ["Ga", 0.0, 0.0, 0.1049], ["Ga", 0.1667, 0.3333, 0.1049], ["Ga", 0.3333, 0.6667, 0.1049], ["Ga", 0.3333, 0.1667, 0.1049], ["Ga", 0.5, 0.5, 0.1049], ["Ga", 0.6667, 0.8333, 0.1049], ["Ga", 0.5, 0.0, 0.1049], ["Ga", 0.6667, 0.3333, 0.1049], ["Ga", 0.8333, 0.6667, 0.1049], ["Ga", 0.8333, 0.1667, 0.1049], ["N", 0.1667, 0.6667, 0.1178], ["N", 0.3333, 1.0, 0.1178], ["N", 0.1667, 0.1667, 0.1178], ["N", 0.3333, 0.5, 0.1178], ["N", 0.5, 0.8333, 0.1178], ["N", 0.5, 0.3333, 0.1178], ["N", 0.6667, 0.6667, 0.1178], ["N", 0.8333, 1.0, 0.1178], ["N", 0.6667, 0.1667, 0.1178], ["N", 0.8333, 0.5, 0.1178], ["N", 0.0, 0.8333, 0.1178], ["N", 1.0, 0.3333, 0.1178], ["Ga", 0.1667, 0.6667, 0.1573], ["Ga", 0.3333, 1.0, 0.1573], ["Ga", 0.1667, 0.1667, 0.1573], ["Ga", 0.3333, 0.5, 0.1573], ["Ga", 0.5, 0.8333, 0.1573], ["Ga", 0.5, 0.3333, 0.1573], ["Ga", 0.6667, 0.6667, 0.1573], ["Ga", 0.8333, 1.0, 0.1573], ["Ga", 0.6667, 0.1667, 0.1573], ["Ga", 0.8333, 0.5, 0.1573], ["Ga", 0.0, 0.8333, 0.1573], ["Ga", 1.0, 0.3333, 0.1573], ["N", 0.0, 0.5, 0.1702], ["N", 0.1667, 0.8333, 0.1702], ["N", 0.0, 0.0, 0.1702], ["N", 0.1667, 0.3333, 0.1702], ["N", 0.3333, 0.6667, 0.1702], ["N", 0.3333, 0.1667, 0.1702], ["N", 0.5, 0.5, 0.1702], ["N", 0.6667, 0.8333, 0.1702], ["N", 0.5, 0.0, 0.1702], ["N", 0.6667, 0.3333, 0.1702], ["N", 0.8333, 0.6667, 0.1702], ["N", 0.8333, 0.1667, 0.1702], ["Ga", 0.0, 0.5, 0.2098], ["Ga", 0.1667, 0.8333, 0.2098], ["Ga", 0.0, 0.0, 0.2098], ["Ga", 0.1667, 0.3333, 0.2098], ["Ga", 0.3333, 0.6667, 0.2098], ["Ga", 0.3333, 0.1667, 0.2098], ["Ga", 0.5, 0.5, 0.2098], ["Ga", 0.6667, 0.8333, 0.2098], ["Ga", 0.5, 0.0, 0.2098], ["Ga", 0.6667, 0.3333, 0.2098], ["Ga", 0.8333, 0.6667, 0.2098], ["Ga", 0.8333, 0.1667, 0.2098], ["N", 0.1667, 0.6667, 0.2227], ["N", 0.3333, 1.0, 0.2227], ["N", 0.1667, 0.1667, 0.2227], ["N", 0.3333, 0.5, 0.2227], ["N", 0.5, 0.8333, 0.2227], ["N", 0.5, 0.3333, 0.2227], ["N", 0.6667, 0.6667, 0.2227], ["N", 0.8333, 1.0, 0.2227], ["N", 0.6667, 0.1667, 0.2227], ["N", 0.8333, 0.5, 0.2227], ["N", 0.0, 0.8333, 0.2227], ["N", 1.0, 0.3333, 0.2227], ["H", 0.3333, 1.0, 0.2433], ["H", 0.1667, 0.1667, 0.2433], ["H", 0.3333, 0.5, 0.2433], ["H", 0.5, 0.8333, 0.2433], ["H", 0.6667, 0.6667, 0.2433], ["H", 0.6667, 0.1667, 0.2433], ["H", 0.8333, 0.5, 0.2433], ["H", 0.0, 0.8333, 0.2433], ["H", 1.0, 0.3333, 0.2433], ["O", 0.1496, 0.6784, 0.7979], ["O", 0.3396, 0.6913, 0.6054], ["O", 0.4161, 0.0712, 0.6505], ["O", 0.125, 0.8822, 0.8631], ["O", 0.3886, 0.0084, 0.9135], ["Ta", 0.5504, 0.4191, 0.6305], ["O", 0.8324, 0.7296, 0.8658], ["Si", 0.7897, 0.2086, 0.8943], ["O", 0.8633, 0.7833, 0.678], ["O", 0.7475, 0.0629, 0.9104], ["Si", 0.8498, 0.9025, 0.6944], ["O", 0.5379, 0.5783, 0.8511], ["O", 0.0006, 0.4799, 0.9645], ["O", 0.8249, 0.8755, 0.7263], ["Si", 0.3391, 0.1696, 0.7114], ["Si", 0.1211, 0.9126, 0.7471], ["Ta", 0.9774, 0.8731, 0.8848], ["O", 0.9736, 0.9538, 0.9613], ["O", 0.4586, 0.1347, 0.7018], ["Si", 0.3673, 0.6954, 0.8497], ["O", 0.4251, 0.85, 0.7879], ["O", 0.8329, 0.3148, 0.7967], ["O", 0.2644, 0.1415, 0.8934], ["O", 0.9961, 0.0458, 0.6887], ["O", 0.012, 0.9433, 0.7641], ["O", 0.62, 0.3337, 0.606], ["Si", 0.3311, 0.5579, 0.9076], ["O", 0.4538, 0.9673, 0.6044], ["Ta", 0.637, 0.4418, 0.939], ["O", 0.1812, 0.4925, 0.6452], ["Ta", 0.6639, 0.5403, 0.8666], ["O", 0.1876, 0.5302, 0.9221], ["O", 0.1092, 0.2221, 0.6489], ["O", 0.2991, 0.5709, 0.8276], ["Si", 0.8875, 0.6276, 0.7441], ["O", 0.2908, 0.8087, 0.6424], ["O", 0.215, 0.0407, 0.7274], ["O", 0.3028, 0.1232, 0.6025], ["O", 0.7238, 0.9256, 0.6839], ["O", 0.5269, 0.5143, 0.6013], ["O", 0.1369, 0.9925, 0.6499], ["O", 0.0259, 0.4251, 0.829], ["O", 0.8069, 0.6914, 0.7629], ["O", 0.688, 0.5844, 0.6471], ["O", 0.563, 0.6678, 0.7996], ["O", 0.8404, 0.2075, 0.8634], ["Ta", 0.4629, 0.1782, 0.8895], ["Ta", 0.0432, 0.3763, 0.942], ["Si", 0.6748, 0.9956, 0.6614], ["O", 0.3779, 0.8114, 0.9518], ["O", 0.8851, 0.8948, 0.6291], ["O", 0.372, 0.3927, 0.6431], ["Ta", 0.1847, 0.3763, 0.8216], ["O", 0.1563, 0.8176, 0.6037], ["Si", 0.842, 0.8549, 0.758], ["O", 0.2679, 0.1952, 0.6852], ["O", 0.6936, 0.4956, 0.8302], ["O", 0.2693, 0.9354, 0.816], ["O", 0.0081, 0.1903, 0.8155], ["O", 0.5446, 0.4954, 0.962], ["O", 0.9066, 0.3335, 0.9122], ["O", 0.4015, 0.0519, 0.8596], ["Si", 0.4902, 0.7587, 0.9502], ["Ta", 0.5402, 0.5006, 0.812], ["O", 0.8805, 0.1717, 0.9622], ["O", 0.5395, 0.6095, 0.7362], ["Ta", 0.8722, 0.7216, 0.6412], ["O", 0.1735, 0.3194, 0.858], ["O", 0.8539, 0.6715, 0.6043], ["O", 0.2326, 0.8933, 0.7649], ["O", 0.5726, 0.439, 0.7785], ["Si", 0.8225, 0.9839, 0.6156], ["O", 0.041, 0.833, 0.9188], ["Ta", 0.8607, 0.2147, 0.825], ["O", 0.6608, 0.8749, 0.9576], ["Ta", 0.5879, 0.8557, 0.8014], ["O", 0.3077, 0.1117, 0.9634], ["O", 0.6445, 0.1125, 0.6737], ["O", 0.4191, 0.3121, 0.7287], ["O", 0.8479, 0.8869, 0.913], ["O", 0.5842, 0.3224, 0.6618], ["O", 0.865, 0.6809, 0.9615], ["Si", 0.5339, 0.1679, 0.6724], ["O", 0.1999, 0.3624, 0.6027], ["O", 0.1464, 0.8387, 0.9643], ["O", 0.7116, 0.3664, 0.9627], ["O", 0.5419, 0.8648, 0.6462], ["O", 0.4954, 0.2836, 0.924], ["O", 0.5213, 0.3461, 0.8702], ["Ta", 0.1603, 0.2251, 0.891], ["O", 0.2795, 0.7744, 0.8527], ["Si", 0.268, 0.9122, 0.8484], ["Ta", 0.1349, 0.6213, 0.6295], ["O", 0.9361, 0.0968, 0.594], ["O", 0.023, 0.7641, 0.7312], ["O", 0.0286, 0.5153, 0.6014], ["O", 0.7925, 0.0717, 0.6381], ["O", 0.3543, 0.6271, 0.8785], ["O", 0.0282, 0.18, 0.921], ["O", 0.3475, 0.3625, 0.813], ["O", 0.7057, 0.5419, 0.9054], ["Ta", 0.2683, 0.983, 0.6267], ["O", 0.65, 0.2162, 0.8914], ["O", 0.3077, 0.4011, 0.9056], ["O", 0.7067, 0.039, 0.8146], ["O", 0.5243, 0.0645, 0.9668], ["O", 0.4739, 0.6714, 0.9231], ["O", 0.449, 0.6538, 0.9754], ["Ta", 0.8434, 0.0163, 0.9356], ["O", 0.5209, 0.8084, 0.8376], ["O", 0.0027, 0.6512, 0.6481], ["O", 0.0095, 0.0484, 0.8743], ["O", 0.6783, 0.8835, 0.5995], ["O", 0.7436, 0.8923, 0.7762], ["O", 0.1662, 0.3517, 0.9644], ["Si", 0.1251, 0.1136, 0.6682], ["Ta", 0.5785, 0.4781, 0.741], ["Si", 0.2191, 0.37, 0.6345], ["O", 0.1346, 0.4203, 0.783], ["Si", 0.428, 0.836, 0.6235], ["O", 0.9403, 0.5385, 0.7613], ["Ta", 0.0167, 0.4856, 0.7911], ["Si", 0.0001, 0.8229, 0.9504], ["O", 0.7577, 0.5229, 0.7249], ["Ta", 0.3535, 0.9799, 0.9493], ["Si", 0.2691, 0.8378, 0.7918]]}, "definitions": "The barrier for holes is the channel's valence edge less the insulator's, and that for electrons is the insulator's conduction edge less the channel's. By our own rule, the glass's valence edge passes over one filled level for every 20 anions, which in oxides usually puts it 0.2 to 0.7 eV under the highest, and with nitrogen can put it further. Its conduction edge passes over up to as many empty levels that are spread over fewer than ten atoms.", "run_times": ["r²SCAN and HSE06 on the channel's crystal (4 atoms): 11 s on 16 vCPUs (Intel Xeon).", "melt, quench and vibrations of the glass with PET-MAD, 6 runs (104 atoms): 1,718 to 2,191 s each on 4 vCPUs (AMD EPYC).", "r²SCAN relaxation of the glass in the DFT code, 6 runs (104 atoms): 182 to 539 s each on 16 vCPUs (AMD EPYC, Intel Xeon).", "levels of the glass in the DFT code, once with HSE06 and twice with dielectric-dependent PBE0, 6 runs (104 atoms): 229 to 577 s each on 16 vCPUs (AMD EPYC, Intel Xeon).", "melt and quench of the insulator on the channel with PET-MAD, 10 runs (294 atoms): 767 to 2,152 s each on 16 vCPUs (AMD EPYC, Intel Xeon).", "r²SCAN relaxation of the stack in the DFT code, 10 runs (384 atoms): 377 to 738 s each on 16 vCPUs (AMD EPYC, Intel Xeon)."]}